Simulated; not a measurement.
{"formula": "LaBiS3", "space_group": "P2_1/m", "property": "spin–orbit splittings at the band edges", "method": {"name": "r²SCAN with spin–orbit coupling", "program": "dft", "known_error": "In our tests on 11 semiconductors with no atom heavier than tellurium, r²SCAN's split-off energies were typically 5% under the measured ones (in Carrier and Wei, arXiv:cond-mat/0403409), while its gaps are usually too narrow, and its spin splittings have had only one test against measurement (Sakano et al., arXiv:1205.3005)."}, "notes": ["The bands, and so the gap, were made self-consistent with spin–orbit coupling, with no atom moved.", "The crystal has an inversion, which with time reversal keeps every level twofold, so no band's spins are split.", "Coordinates of k are in the reciprocal axes of the conventional cell.", "The remaining notes are on the crystal's structure and ground state.", "Without spin–orbit coupling, the gap in r²SCAN+rVV10 of a compound of Pb, Bi or Po can be far wider than the real one, as it is in PbTe and Bi₂Te₃.", "With spin–orbit coupling a gap in r²SCAN+rVV10 is usually too narrow, so it needn't be nearer the real one than the gap without."], "caution": "The crystal's structure or ground state is in some doubt; see the notes after the results.", "values": {"r²SCAN_gap_without_the_coupling_eV": 1.53, "r²SCAN_gap_with_the_coupling_eV": 1.14, "valence_top_at": "zone-boundary point k = (0.5, 0, 0)", "conduction_bottom_at": "zone-boundary point k = (0, 0, 0.5)", "valence_spin_splitting_meV": 0, "valence_spin_splitting_coefficient_α_eV_Å": 0, "conduction_spin_splitting_meV": 0, "conduction_spin_splitting_coefficient_α_eV_Å": 0}, "structure": {"cell": {"a": 11.277, "b": 4.037, "c": 22.268, "beta": 102.66}, "sites": [["La", "2e", 0.0904, 0.25, 0.3647], ["La", "2e", 0.1973, 0.25, 0.036], ["La", "2e", 0.3106, 0.25, 0.233], ["La", "2e", 0.6901, 0.25, 0.2635], ["Bi", "2e", 0.0288, 0.25, 0.851], ["Bi", "2e", 0.1738, 0.25, 0.5558], ["Bi", "2e", 0.4444, 0.25, 0.9163], ["Bi", "2e", 0.5339, 0.25, 0.5877], ["S", "2e", 0.0433, 0.25, 0.2305], ["S", "2e", 0.1225, 0.25, 0.6689], ["S", "2e", 0.2534, 0.25, 0.8184], ["S", "2e", 0.3611, 0.25, 0.4625], ["S", "2e", 0.4574, 0.25, 0.1361], ["S", "2e", 0.4967, 0.25, 0.7261], ["S", "2e", 0.6535, 0.25, 0.0096], ["S", "2e", 0.6645, 0.25, 0.3962], ["S", "2e", 0.7509, 0.25, 0.6753], ["S", "2e", 0.7911, 0.25, 0.8633], ["S", "2e", 0.9131, 0.25, 0.5414], ["S", "2e", 0.9481, 0.25, 0.0518]], "relaxed_in": "r²SCAN+rVV10", "starting_structure": "a guess, made by putting other elements into another crystal's structure, and relaxing or resizing it with learned potentials"}, "ground_state": {"method": "r²SCAN+rVV10", "program": "dft", "energy_above_hull_meV_per_atom": 0, "magnetic_order": "none"}, "notes_on_the_results": {"notes": ["Without the coupling, neither edge is a threefold level that lies clear of the other bands, so no split-off energy is given.", "The remaining notes are on the crystal's structure and ground state.", "Learned potentials relaxed some other structures of this formula and put them higher, and DFT didn't calculate them, so one may still be lower.", "The ground state's band edges weren't searched for again with spin–orbit coupling, so its gap with that may be too wide."]}, "run_times": {"this_property": ["r²SCAN single point (40 atoms, 10 k-points): 36 s on 4 vCPUs (Intel Xeon).", "r²SCAN single point (40 atoms, 48 k-points): 15 s on 16 vCPUs (AMD EPYC).", "r²SCAN single point with band energies, 2 runs (40 atoms, 10 k-points): 21 s (bands at 27 k-points) and 25 s (bands at 43 k-points) on 16 vCPUs (AMD EPYC).", "r²SCAN+SOC single point with band energies (40 atoms, 10 k-points, with a search for the band edges over many further k-points): 52 s on 16 vCPUs (AMD EPYC).", "Together these used 33 vCPU-minutes."]}}